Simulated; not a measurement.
{"formula": "SrCaMn2O6", "space_group": "I-42m", "property": "Bader charges", "method": {"name": "r²SCAN+U (U = 1.7 eV on Mn), with Bader's analysis of the density", "program": "our DFT code", "known_error": "In our tests on over 100 crystals, our DFT code's and VASP's mean charges of an element differed by 0.01 e in the median, and by about 0.3 e at most, in perchlorates, where our DFT code's match a calculation with all the electrons."}, "notes": ["A Bader charge is not an oxidation state: in a salt it's usually smaller, and in an alloy it also counts how the atoms share the space.", "Our own script averages the atoms' charges, and gives any maximum of the density on a bond between two like atoms of a non-metal or metalloid to those atoms.", "The remaining notes are on the crystal's structure and ground state.", "In our tests on oxides, the gap in r²SCAN with a U missed measured ones by 0.5 eV on average, and was about as often too wide as too narrow.", "r²SCAN+U can choose the wrong magnetic order, or give one to a crystal that really has none."], "caution": "The crystal's structure or ground state is in some doubt; see the notes after the results.", "values": {"mean_charges_e": {"Sr": 1.61, "Ca": 1.62, "Mn": 2.02, "O": -1.21}, "mean_basin_volumes_Å3": {"Sr": 14.1, "Ca": 11.3, "Mn": 6.5, "O": 11.3}}, "structure": {"cell": {"a": 5.289, "c": 7.616}, "sites": [["Sr", "2a", 0, 0, 0], ["Ca", "2b", 0, 0, 0.5], ["Mn", "4d", 0, 0.5, 0.25], ["O", "4c", 0, 0.5, 0], ["O", "8i", 0.2106, 0.2106, 0.2585]], "relaxed_in": "r²SCAN+U (U = 1.7 eV on Mn)", "starting_structure": "a calculated one from the Materials Project"}, "ground_state": {"method": "r²SCAN+U", "program": "our DFT code", "energy_above_hull_meV_per_atom": 44, "magnetic_order": "antiferromagnetic"}, "notes_on_the_results": {"notes": ["The remaining notes are on the crystal's structure and ground state.", "In rougher runs, whose k-points may differ, another magnetic order has nearly the lowest one's energy, and a gap in r²SCAN+U that is about 0.3 eV narrower."]}, "run_times": {"this_property": ["Our DFT code, r²SCAN+U single point with Bader charges (10 atoms, 7×7×7 k-mesh, spin-polarised): 34 s on 4 vCPUs (AMD EPYC)."]}}